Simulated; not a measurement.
{"formula": "ZnInPS", "space_group": "R3m", "property": "point defect", "of": {"defect": "Al on Zn's site"}, "method": {"name": "r²SCAN supercell at one k-point, searched from several starting structures in PBEsol, corrected for its size, and set against HSE06's band edges", "program": "VASP 6.6.1, with our DFT code for the band edges and the permittivity, and pydefect 0.10.1 for the correction"}, "notes": ["Charges from +1 to −1 were calculated, in a supercell of 48 atoms whose images lie 10.6 Å apart. There, at one mean-value k-point, away from Γ, VASP relaxed eleven defect structures with PBEsol, and then, with r²SCAN, the best at each charge that the defect held. A relaxation stops, often at its first step in the second functional, once it is predicted to gain under 4 meV more in the first or 8 meV in the second, and that gain is counted. One that runs out of steps may have up to 50 meV left. The size correction (after Kumagai and Oba) uses a static permittivity of 10.3 to 11.5 by axis.", "Only the nearest neighbours are listed, so longer bonds may be left out.", "The remaining notes are on the crystal's structure and ground state.", "The gap in r²SCAN is typically 20 to 30% too narrow, by our tests."], "caution": "Some of these results are doubtful; see the notes after them.", "values": {"host_band_gap_eV": 1.69, "stable_charges": [1, 0], "transition_levels": [{"charges": "+1/0", "above_valence_band_eV": 1.68, "below_conduction_band_eV": 0.02, "kind": "shallow donor"}], "formation_energy_with_fermi_level_at_valence_band_top_eV": {"+1": -0.75, "0": 0.93}, "formation_energy_with_fermi_level_in_mid_gap_eV": 0.1, "growth_for_these_energies": {"favours_the_defect": "most", "chemical_potentials_from_elements_at_0_K_eV": {"Al": -0.76, "Zn": -0.32}, "in_equilibrium_with": ["the phases into which the crystal would decompose, in its place", "elemental In", "solid InP from the Materials Project", "solid ZnS from the Materials Project", "solid ZnAl₂S₄ from the Materials Project", "solid ZnAlPS from our own calculations"]}}, "structure": {"cell": {"a": 4.033, "c": 19.538}, "sites": [["Zn", "3a", 0, 0, 0], ["In", "3a", 0, 0, 0.4977], ["P", "3a", 0, 0, 0.1196], ["S", "3a", 0, 0, 0.6279]], "relaxed_in": "r²SCAN", "starting_structure": "a calculated one from the Alexandria database"}, "ground_state": {"method": "r²SCAN", "program": "our DFT code", "energy_above_hull_meV_per_atom": 67, "magnetic_order": "none"}, "notes_on_the_results": {"notes": ["Aligned by the mean electrostatic potential, HSE06's valence-band top lies 0.27 eV below r²SCAN's, and its conduction-band bottom 0.19 eV above r²SCAN's, whose gap is 1.23 eV with the supercell's settings. Unless it is said below, a deep level stays put while those edges move, so its depth changes by that edge's shift.", "The level (+1/0) is shallow: no deeper state of its electron was found by a search that began in PBEsol, and a hydrogen-like model with a calculated band mass of 0.17 free-electron masses binds it by roughly 0.018 eV.", "At a charge of +1, it has 1 P at 2.34 Å and 3 S at 2.35 Å, where Zn had 1 P at 2.34 Å and 3 S at 2.45 Å.", "These energies put the crystal 67 meV per atom above its competing phases of other formulas, so it is taken as level with them, which narrows the chemical potentials' range or fixes them.", "At a charge of −1 the extra electrons spread widely from each of the search's usual starting structures that settled in PBEsol, whose conduction band lies too low. So four distorted starting structures were relaxed again at a k-point where that band lies 0.49 eV higher. The lowest structure that kept those electrons localised was relaxed in r²SCAN at the usual k-point, and kept them there too.", "With the Fermi level at the valence-band top, the formation energy is 3.62 eV at a charge of −1. By these runs that charge is never stable, and in a larger cell the defect may not keep it.", "With the Fermi level less than 0.75 eV above the valence-band top its energy is below zero, so it would form until it had pushed the Fermi level back. No growth is in equilibrium with so unstable a crystal. Its own atoms' chemical potentials are on average 0.07 eV higher than those that are used, and one element's may be many times that, which would shift the formation energies, but not the levels."], "on_the_method": {"known_error": "Twenty donors' levels were 0.15 eV from measured ones on average, but the seven deeper than 0.1 eV were 0.4 off and the worst 1.4; formation energies were 0.5 eV off for Schottky and Frenkel pairs, nearly all in halides, and a like calculation of neutral oxygen vacancies was 0.8 eV off."}}, "run_times": {"this_property": ["Our DFT code, r²SCAN single point (4 atoms, 108 k-points): 3 s on 4 vCPUs (AMD EPYC).", "Our DFT code, HSE06 single point (4 atoms, 196 k-points): 11 s on 16 vCPUs (AMD EPYC).", "Our DFT code, r²SCAN single point with band energies (4 atoms, 196 k-points, bands at 4 k-points): 3 s on 4 vCPUs (AMD EPYC).", "Our DFT code, r²SCAN DFPT Γ-point phonons, permittivity and Born charges with their ground state (4 atoms, 256 k-points, 864-point k-mesh for the density and further k-points of its own for the field's response): 21 s on 16 vCPUs (AMD EPYC).", "pydefect, finite-size charge corrections, 11 runs: 1 to 3 s each on 4 vCPUs (AMD EPYC), summing to 26 s.", "Its runs, timed or not, include those on the perfect crystal, and any on an element, but not those behind its hull of competing phases."]}}